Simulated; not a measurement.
{"formula": "YFeF6", "space_group": "R-3", "property": "altermagnetism and spin splitting", "method": {"name": "r²SCAN+U (U = 2.5 eV on Fe)", "program": "dft", "known_error": "Its classing of a given order agreed with a second analysis for all 137 antiferromagnets in our tests, so it is as sure as the calculated order and structure."}, "notes": ["The remaining notes are on the crystal's structure and ground state.", "In our tests on five chlorides and bromides, the gap in r²SCAN with a U was up to 1.5 eV too narrow. We have tested no fluoride, whose gap may be several eV too narrow.", "r²SCAN+U can choose the wrong magnetic order, or give one to a crystal that really has none."], "structure": {"cell": {"a": 5.543, "c": 14.29}, "sites": [["Y", "3a", 0, 0, 0], ["Fe", "3b", 0, 0, 0.5], ["F", "18f", 0.0215, 0.4204, 0.2452]], "relaxed_in": "r²SCAN+U (U = 2.5 eV on Fe)", "starting_structure": "a calculated one, made by putting other elements into a structure from the Materials Project or the Crystallography Open Database and relaxing it with the learned potential PET-OMat"}, "values": {"is_altermagnet": false, "largest_spin_moment_within_a_sphere_μB": 4.12}, "ground_state": {"method": "r²SCAN+U", "program": "dft", "energy_above_hull_meV_per_atom": 57, "magnetic_order": "antiferromagnetic"}, "notes_on_the_results": {"notes": ["In the calculated order, spins are parallel out to 5.54 Å, and opposed in all of the Fe–Fe pairs at 5.74 Å and in all at 7.98 Å. The real crystal's pattern can be another.", "It isn't an altermagnet, since a translation takes one spin's atoms to the other's, which makes the two spins' bands the same at every k-point. None of the orders that were searched is one."]}}